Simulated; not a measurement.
{"material": "Ru(0001) on YF₃(001) (β-YF₃ structure)", "family": "metal films on oxides and halides", "design": {"metal": "Ru(0001)", "substrate": "YF3(001)"}, "interface": "Ru(0001) on YF₃(001) (β-YF₃ structure)", "metal_structure": "hcp", "model": "A clean film on a clean face, at 0 K. It is strained to a common cell with at least six of its atoms to a layer, and never to a smaller one or a multiple of that, even where the two lattices match, so it usually meets the face at many different sites. The work of adhesion is the work to part them, or twice the metal's surface energy if that is less. The contact angle follows from it by the Young–Dupré equation.", "method": "r²SCAN+rVV10 with PAW at 450 eV, in the DFT code. The learned potential PET-MAD searched for the face's reconstruction and the film's placing, and DFT relaxed the lowest that it found, with the ceramic's lower half held and the film's outer layers rigid. There is no dipole correction. Each material's crystal and surface energy, and an insulator's band edges, were calculated once beforehand, and aren't among this design's timed runs.", "check_against_measurements": {"summary": "The work of adhesion was compared with published wetting, mostly read at second hand (Harding 1970, Ogino 1973, Li 1992, Gladkikh 2015, and others). Nearly all is of liquid drops, whose works were divided by 0.78, the median ratio of the liquids' measured tensions to the calculated surface energies. On 46 pairs, changes were 0.73 J/m² off, against 0.84 for predicting none, but changes of substrate alone were no better than predicting none, and Fe, Co and Ni on silica came out about 1 J/m² too low. So the least change is supported only for a change of metal. A single contact angle, fitted to all pairs, does better, at 0.60. Pairs that reacted in the laboratory were left out, though some are allowed here, such as Ti on MgO. The angle was not scored, and the height and the barrier are unchecked. Three pairs that were found later, on Y₂O₃ and BaTiO₃, were missed by 0.4 to 0.6 J/m², and leave those figures nearly as they are. Only 16 of the listed crystals were compared, so the rest are unchecked, as are films of Sb, Bi and compounds.", "properties": {"work of adhesion": {"bar": "missed, with an error in a change of 0.73 J/m² where at most 0.45 was allowed, and 73% of signs right where 80% were needed", "least_change_taken_as_resolved": "0.8 J/m²"}}, "failed": {"a work of adhesion's change between two substrates": "an error in a change of 0.68 J/m², against a bar of 0.45 and 0.60 for predicting no change"}}, "work_of_adhesion_J_per_m2": 0.82, "work_to_part_J_per_m2": 0.82, "work_to_part_before_sides_relax_J_per_m2": 1.14, "work_to_part_by_PET_MAD_J_per_m2": 0.53, "contact_angle_degrees": 138, "metal_surface_energy_J_per_m2": 3.24, "ceramic_surface_energy_mean_of_both_faces_J_per_m2": 1.05, "first_layer_above_highest_ceramic_atom_angstrom": 2.17, "first_layer_to_nearest_ceramic_atom": {"Ru–F": {"least_angstrom": 2.2, "mean_angstrom": 2.83}, "Ru–Y": {"least_angstrom": 2.9, "mean_angstrom": 3.55}}, "in_the_top_angstrom_of_a_cell_of_the_bare_face": "3 F and 1 Y", "area_angstrom2": 87.0, "film_principal_strains": [0.0304, -0.0412], "angle_as_laid_between_film_shortest_in_plane_bond_and_face_shortest_repeat_degrees": 10.2, "k_mesh": [4, 2, 1], "electron_barrier_with_HSE06_edges_eV": 4.21, "ceramic_HSE06_gap_on_its_mesh_eV": 10.32, "barrier_range_over_the_middle_atoms_eV": 0.96, "barrier_definition": "The bulk's HSE06 conduction edge, lined up on the electrostatic potential at the slab's middle atoms, less the slab's r²SCAN+rVV10 Fermi level. The range is the span of those atoms' line-ups. That span is between single sites of a thin, relaxed slab, and isn't the mean's error. In 173 test designs the innermost atoms alone moved the mean by at most about 0.25 eV.", "bulk_HSE06_and_r2SCAN_edges_seconds_on_16_CPUs": 31, "crystals": ["YF₃ is indexed in Pnma, with a = 6.364 Å, b = 6.838 Å, c = 4.347 Å, as DFT relaxed it. It started from the Crystallography Open Database's entry 4124705, which PET-MAD relaxed first."], "structure_relaxed_by_PET_MAD": {"cell_angstrom": [[0.0, 6.838, 0.0], [-12.729, 0.0, 0.0], [0.0, 0.0, 27.79]], "elements": ["F", "F", "F", "F", "F", "F", "Y", "Y", "Y", "Y", "F", "F", "F", "F", "F", "F", "F", "F", "F", "F", "F", "F", "Y", "Y", "Y", "Y", "F", "F", "F", "F", "F", "F", "F", "F", "F", "F", "F", "F", "Y", "Y", "Y", "Y", "F", "F", "F", "F", "F", "F", "F", "F", "F", "F", "F", "F", "Y", "Y", "Y", "Y", "F", "F", "F", "F", "F", "F", "Ru", "Ru", "Ru", "Ru", "Ru", "Ru", "Ru", "Ru", "Ru", "Ru", "Ru", "Ru", "Ru", "Ru", "Ru", "Ru", "Ru", "Ru", "Ru", "Ru", "Ru", "Ru", "Ru", "Ru", "Ru", "Ru", "Ru", "Ru", "Ru", "Ru", "Ru", "Ru", "Ru", "Ru", "Ru", "Ru", "Ru", "Ru", "Ru", "Ru", "Ru", "Ru", "Ru", "Ru", "Ru", "Ru", "Ru", "Ru", "Ru", "Ru", "Ru", "Ru", "Ru", "Ru", "Ru", "Ru"], "positions_angstrom": [[-3.843, 3.184, 5.501], [-10.208, 3.184, 5.501], [-3.842, 0.232, 5.5], [-10.207, 0.232, 5.5], [-6.093, 5.128, 6.167], [-12.457, 5.128, 6.167], [-2.383, 1.709, 6.3], [-8.748, 1.709, 6.3], [-3.988, 5.128, 6.665], [-10.352, 5.128, 6.665], [-0.283, 1.709, 6.825], [-6.647, 1.709, 6.825], [-2.026, 3.858, 6.897], [-8.39, 3.858, 6.897], [-2.026, 6.398, 6.897], [-8.39, 6.398, 6.897], [-5.208, 3.779, 8.04], [-11.573, 3.779, 8.04], [-5.208, 6.478, 8.039], [-11.573, 6.478, 8.039], [-3.347, 1.71, 8.199], [-9.711, 1.71, 8.199], [-0.738, 5.129, 8.245], [-7.102, 5.129, 8.245], [-5.532, 1.71, 8.853], [-11.897, 1.71, 8.853], [-3.043, 5.129, 8.955], [-9.408, 5.129, 8.955], [-1.056, 2.987, 9.094], [-7.421, 2.987, 9.094], [-1.056, 0.432, 9.094], [-7.421, 0.432, 9.094], [-4.209, 2.983, 10.275], [-10.562, 2.988, 10.266], [-4.202, 0.433, 10.264], [-10.566, 0.442, 10.275], [-6.147, 5.143, 10.432], [-12.509, 5.133, 10.425], [-2.326, 1.706, 10.53], [-8.686, 1.722, 10.559], [-3.931, 5.125, 11.01], [-10.313, 5.137, 10.995], [-0.132, 1.701, 11.173], [-6.483, 1.72, 11.159], [-2.052, 3.842, 11.337], [-8.448, 3.872, 11.41], [-2.082, 6.402, 11.385], [-8.43, 6.426, 11.387], [-5.144, 3.893, 12.521], [-11.449, 3.874, 12.526], [-5.079, 6.399, 12.528], [-11.493, 6.372, 12.548], [-3.287, 1.727, 12.527], [-9.696, 1.698, 12.547], [-0.751, 5.11, 12.715], [-7.059, 5.166, 12.711], [-5.367, 1.745, 13.096], [-11.776, 1.694, 13.117], [-2.781, 4.934, 13.61], [-8.96, 5.292, 13.726], [-0.754, 3.109, 13.668], [-7.218, 3.081, 13.649], [-0.882, 0.284, 13.673], [-7.076, 0.427, 13.658], [-12.059, 8.398, 16.029], [-11.24, 5.959, 15.931], [-10.332, 10.333, 15.937], [-14.9, 8.891, 15.942], [-13.892, 6.501, 15.883], [-13.0, 10.79, 15.874], [-17.549, 9.392, 15.957], [-16.71, 6.957, 15.926], [-15.789, 11.364, 15.828], [-20.285, 9.862, 15.873], [-19.408, 7.39, 15.866], [-18.452, 4.965, 15.937], [-22.186, 7.916, 15.94], [-21.294, 5.456, 15.869], [-13.39, 9.35, 18.031], [-12.465, 6.884, 18.02], [-11.568, 11.289, 17.993], [-16.067, 9.849, 17.994], [-15.182, 7.386, 17.99], [-14.266, 4.956, 17.926], [-18.845, 10.318, 18.004], [-17.924, 7.87, 17.984], [-16.984, 5.427, 17.997], [-21.518, 10.809, 17.968], [-20.625, 8.369, 17.966], [-19.744, 5.929, 17.958], [-10.608, 8.856, 18.034], [-22.446, 6.398, 18.002], [-12.138, 8.393, 20.162], [-11.228, 5.951, 20.162], [-10.319, 10.347, 20.162], [-14.865, 8.882, 20.162], [-13.956, 6.439, 20.162], [-13.047, 10.836, 20.162], [-17.593, 9.37, 20.162], [-16.684, 6.928, 20.162], [-15.774, 11.324, 20.162], [-20.32, 9.859, 20.162], [-19.411, 7.416, 20.162], [-18.502, 4.974, 20.162], [-22.139, 7.905, 20.162], [-21.23, 5.462, 20.162], [-13.35, 9.37, 22.29], [-12.441, 6.928, 22.29], [-11.531, 11.324, 22.29], [-16.077, 9.858, 22.29], [-15.168, 7.416, 22.29], [-14.259, 4.974, 22.29], [-18.805, 10.347, 22.29], [-17.896, 7.905, 22.29], [-16.987, 5.462, 22.29], [-21.532, 10.835, 22.29], [-20.623, 8.393, 22.29], [-19.714, 5.951, 22.29], [-10.622, 8.882, 22.29], [-22.442, 6.439, 22.29]]}, "structure_relaxed_by_DFT": {"cell_angstrom": [[0.0, 6.838, 0.0], [-12.729, 0.0, 0.0], [0.0, 0.0, 27.79]], "elements": ["F", "F", "F", "F", "F", "F", "Y", "Y", "Y", "Y", "F", "F", "F", "F", "F", "F", "F", "F", "F", "F", "F", "F", "Y", "Y", "Y", "Y", "F", "F", "F", "F", "F", "F", "F", "F", "F", "F", "F", "F", "Y", "Y", "Y", "Y", "F", "F", "F", "F", "F", "F", "F", "F", "F", "F", "F", "F", "Y", "Y", "Y", "Y", "F", "F", "F", "F", "F", "F", "Ru", "Ru", "Ru", "Ru", "Ru", "Ru", "Ru", "Ru", "Ru", "Ru", "Ru", "Ru", "Ru", "Ru", "Ru", "Ru", "Ru", "Ru", "Ru", "Ru", "Ru", "Ru", "Ru", "Ru", "Ru", "Ru", "Ru", "Ru", "Ru", "Ru", "Ru", "Ru", "Ru", "Ru", "Ru", "Ru", "Ru", "Ru", "Ru", "Ru", "Ru", "Ru", "Ru", "Ru", "Ru", "Ru", "Ru", "Ru", "Ru", "Ru", "Ru", "Ru", "Ru", "Ru", "Ru", "Ru"], "positions_angstrom": [[-3.843, 3.184, 5.501], [-10.208, 3.184, 5.501], [-3.842, 0.232, 5.5], [-10.207, 0.232, 5.5], [-6.093, 5.128, 6.167], [-12.457, 5.128, 6.167], [-2.383, 1.709, 6.3], [-8.748, 1.709, 6.3], [-3.988, 5.128, 6.665], [-10.352, 5.128, 6.665], [-0.283, 1.709, 6.825], [-6.647, 1.709, 6.825], [-2.026, 3.858, 6.897], [-8.39, 3.858, 6.897], [-2.026, 6.398, 6.897], [-8.39, 6.398, 6.897], [-5.208, 3.779, 8.04], [-11.573, 3.779, 8.04], [-5.208, 6.478, 8.039], [-11.573, 6.478, 8.039], [-3.347, 1.71, 8.199], [-9.711, 1.71, 8.199], [-0.738, 5.129, 8.245], [-7.102, 5.129, 8.245], [-5.532, 1.71, 8.853], [-11.897, 1.71, 8.853], [-3.043, 5.129, 8.955], [-9.408, 5.129, 8.955], [-1.056, 2.987, 9.094], [-7.421, 2.987, 9.094], [-1.056, 0.432, 9.094], [-7.421, 0.432, 9.094], [-4.214, 2.99, 10.253], [-10.56, 2.99, 10.243], [-4.204, 0.43, 10.242], [-10.565, 0.439, 10.254], [-6.138, 5.149, 10.391], [-12.498, 5.13, 10.381], [-2.337, 1.708, 10.518], [-8.689, 1.723, 10.565], [-3.916, 5.131, 11.048], [-10.308, 5.136, 11.008], [-0.133, 1.697, 11.115], [-6.49, 1.72, 11.122], [-2.045, 3.842, 11.283], [-8.455, 3.877, 11.389], [-2.065, 6.41, 11.336], [-8.44, 6.428, 11.379], [-5.17, 3.894, 12.466], [-11.466, 3.868, 12.489], [-5.1, 6.415, 12.492], [-11.506, 6.366, 12.51], [-3.31, 1.732, 12.479], [-9.724, 1.698, 12.519], [-0.758, 5.099, 12.669], [-7.057, 5.172, 12.696], [-5.385, 1.765, 13.082], [-11.812, 1.69, 13.079], [-2.816, 4.979, 13.473], [-8.952, 5.275, 13.714], [-0.815, 3.081, 13.578], [-7.247, 3.082, 13.597], [-0.904, 0.265, 13.618], [-7.095, 0.435, 13.632], [-12.032, 8.38, 15.971], [-11.211, 5.945, 15.898], [-10.318, 10.327, 15.901], [-14.864, 8.876, 15.902], [-13.879, 6.476, 15.854], [-12.984, 10.784, 15.86], [-17.522, 9.369, 15.914], [-16.695, 6.933, 15.887], [-15.774, 11.346, 15.806], [-20.261, 9.84, 15.847], [-19.383, 7.368, 15.851], [-18.423, 4.936, 15.895], [-22.156, 7.908, 15.904], [-21.25, 5.435, 15.865], [-13.35, 9.327, 17.981], [-12.431, 6.873, 17.958], [-11.535, 11.277, 17.937], [-16.059, 9.832, 17.93], [-15.164, 7.372, 17.93], [-14.237, 4.941, 17.897], [-18.803, 10.303, 17.957], [-17.888, 7.86, 17.922], [-16.982, 5.416, 17.946], [-21.508, 10.794, 17.926], [-20.606, 8.348, 17.931], [-19.697, 5.9, 17.925], [-10.599, 8.847, 17.954], [-22.435, 6.396, 17.945], [-12.111, 8.382, 20.078], [-11.202, 5.94, 20.078], [-10.293, 10.336, 20.078], [-14.839, 8.871, 20.078], [-13.929, 6.428, 20.078], [-13.02, 10.824, 20.078], [-17.566, 9.359, 20.078], [-16.657, 6.917, 20.078], [-15.748, 11.313, 20.078], [-20.294, 9.848, 20.078], [-19.385, 7.405, 20.078], [-18.475, 4.963, 20.078], [-22.112, 7.894, 20.078], [-21.203, 5.452, 20.078], [-13.323, 9.359, 22.206], [-12.414, 6.917, 22.206], [-11.505, 11.313, 22.206], [-16.051, 9.848, 22.206], [-15.142, 7.405, 22.206], [-14.232, 4.963, 22.206], [-18.778, 10.336, 22.206], [-17.869, 7.894, 22.206], [-16.96, 5.451, 22.206], [-21.506, 10.824, 22.206], [-20.597, 8.382, 22.206], [-19.688, 5.94, 22.206], [-10.596, 8.871, 22.206], [-22.415, 6.428, 22.206]]}, "run_times": ["search of a film's placings with PET-MAD (120 atoms): 139 s on 16 vCPUs (AMD EPYC).", "r²SCAN+rVV10 relaxation of a slab, 5 runs (56 to 120 atoms): 56 to 214 s each on 16 vCPUs (AMD EPYC, Intel Xeon).", "r²SCAN+rVV10 levels of a slab (120 atoms): 69 s on 16 vCPUs (AMD EPYC)."]}